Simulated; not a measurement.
{"formula": "BiVO4", "space_group": "I4_1/amd", "property": "the bulk modulus, at the volume where the RPA's energy is least", "method": {"name": "the RPA on the bulk modulus, starting from the crystal as relaxed in r²SCAN", "program": "VASP 6.6.1; our DFT code", "by_quantity": ["bulk modulus: RPA; Reuss's bound; only a stand-in for this quantity"], "in_general": "Exact exchange plus correlation in the random-phase approximation (RPA), on r²SCAN's orbitals (usually PBEsol's with Na), at five volumes, without vibrations. The ground state's method gives the curve's shape. Against measurements listed by Goldzak et al. (2022) and Levämäki et al. (2014), it missed on average by 2% for seven simple insulators, 4% for ten nonmagnetic transition metals and 7% for five soft metals. r²SCAN missed by 3, 8 and 6%. VASP gives the exchange and correlation energies, or our DFT code for a soft metal, and the other repeats them only in a separate check. Our own scripts choose the cells, combine and extrapolate the runs, and fit the curve.", "caveats": ["The error is judged from the energies' scatter and their changes with the settings, and from the error of the volume, on which a modulus depends steeply. It leaves out the RPA's own error."]}, "notes": ["VASP calculated the energy by the RPA, with exact exchange, on r²SCAN's orbitals, at 11.72, 12.95, 14.32, 15.82 and 17.48 Å³ per atom. The cell's shape changes as it does under a slight pressure in r²SCAN. At each volume, r²SCAN relaxed the atoms.", "The exact exchange has a correction for the frozen outer core of Bi, from separate runs with and without those shells in the valence.", "The error is judged from the energies' scatter and their changes with the settings, and from the error of the volume, on which a modulus depends steeply. It leaves out the RPA's own error. The calculations went as far as 27 k-points, with reduced cutoffs on the finest mesh."], "structure": {"origin_choice": 2, "cell": {"a": 7.303, "c": 6.441}, "sites": [["Bi", "4a", 0, 0.75, 0.125], ["V", "4b", 0, 0.25, 0.375], ["O", "16h", 0, 0.0689, 0.2059]], "relaxed_in": "r²SCAN", "starting_structure": "a measured one from the Crystallography Open Database"}, "values": {"bulk_modulus_by_the_RPA_in_GPa": "127 (Reuss's bound; only a stand-in for this quantity)"}, "notes_on_the_results": {"notes": ["Bulk modulus by the RPA: 127 ± 9 GPa, at zero pressure and without vibrations. That is at 14.31 Å³ per atom, where its energy is least.", "From the same cells r²SCAN gives 121 GPa, at its own 14.32 Å³ per atom. The two methods' own moduli differ by no more than the error, so this doesn't settle which is the larger.", "Both methods' values here are for a cell whose shape is free, which is Reuss's bound. This crystal yields unevenly, so in r²SCAN Hill's mean, which a ground state's stiffness gives, is about 3% higher. That difference comes from the definition, and not from the method.", "At those volumes the RPA's energy lies 285, 66, 0, 50 and 170 meV per atom above the lowest of them, and r²SCAN's figures are 273, 61, 0, 47 and 159.", "r²SCAN's curve is scaled and tilted to fit the RPA's energies, which scatter about it by 1.4 meV per atom. The symmetry is kept, so nothing here tests whether the crystal is stable."], "on_the_method": {"uncertainty_of_the_calculation": {"bulk modulus": "8 GPa"}}}, "run_times": {"this_calculation": ["Our DFT code, r²SCAN relaxation in a fixed cell, 6 runs (12 atoms, 6×6×6 k-mesh): from 6 s to 24 s (both of those: 3 steps) on 16 vCPUs, summing to 72 s.", "Our DFT code, r²SCAN relaxation in a fixed cell (12 atoms, 6×6×6 k-mesh, 4 steps): 13 s on 4 vCPUs (Intel Xeon)."]}}